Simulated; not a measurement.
{"formula": "BaY2O4", "space_group": "Pnma", "property": "point defect", "of": {"defect": "La on Ba's site"}, "method": {"name": "HSE06 supercell at one k-point, with the atoms relaxed from where r²SCAN left them after a search in PBEsol, and corrected for its size, with r²SCAN's changes of energy in a larger supercell of 168 atoms", "program": "VASP 6.6.1, with our DFT code for the band gap and the permittivities, and pydefect 0.10.1 for the correction", "known_error": "Twenty donors' levels were 0.13 eV from measured ones on average, but the eight deeper than 0.1 eV were 0.3 off and the worst 1.2; those tests had no larger supercell and no relaxation in the hybrid."}, "notes": ["Charges from +1 to −1 were calculated, in a supercell of 84 atoms whose images lie 10.4 Å apart. There, at one mean-value k-point, away from Γ, VASP relaxed 18 defect structures with PBEsol, and then, with r²SCAN, the best at each charge that the defect held. A relaxation stops, often at its first step in the second functional, once it is predicted to gain under 4 meV more in the first or 8 meV in the second, and that gain is counted. One that runs out of steps may have up to 50 meV left. The size correction (after Kumagai and Oba) uses a static permittivity of 17.5 to 18.7 by axis.", "Only the nearest neighbours are listed, so longer bonds may be left out.", "The remaining notes are on the crystal's structure and ground state.", "The gap in r²SCAN is typically 20 to 30% too narrow, by our tests."], "caution": "Some of these results are doubtful; see the notes after them.", "values": {"host_band_gap_eV": 4.85, "stable_charges": null, "transition_levels": [{"charges": "+1/0", "above_valence_band_eV": null, "below_conduction_band_eV": null}]}, "structure": {"cell": {"a": 10.412, "b": 3.455, "c": 12.127}, "sites": [["Ba", "4c", 0.2468, 0.25, 0.1491], ["Y", "4c", 0.0735, 0.25, 0.3889], ["Y", "4c", 0.078, 0.25, 0.8911], ["O", "4c", 0.0709, 0.25, 0.5742], ["O", "4c", 0.2906, 0.25, 0.8405], ["O", "4c", 0.384, 0.25, 0.5183], ["O", "4c", 0.4813, 0.25, 0.283]], "relaxed_in": "r²SCAN", "starting_structure": "a calculated one from the Materials Project"}, "ground_state": {"method": "r²SCAN", "program": "our DFT code", "energy_above_hull_meV_per_atom": 0, "magnetic_order": "none"}, "notes_on_the_results": {"notes": ["VASP then relaxed the perfect cell and three of the defect's structures in HSE06, on the same lattice. The perfect cell's atoms moved by up to 0.01 Å, which gained 0.02 eV, and the defect's structures were given the same moves beforehand. The valence-band top is the perfect cell's highest level, moved by r²SCAN's step from its k-point to the true top. The gap of 4.85 eV is HSE06's by our DFT code on r²SCAN's structure, plus the 0.01 eV by which relaxing widened it at the cell's k-point.", "The study in r²SCAN has these doubts. At a charge of 0 the electron settles on La, whose empty 4f levels r²SCAN puts too low, so that charge's energy and levels aren't settled. The hybrid started only from its structures, so a level beside a charge of 0 isn't settled here either.", "With r²SCAN, VASP also relaxed the states that are stable or nearly so in a larger supercell, of 168 atoms whose images lie 14.7 Å apart, and corrected them likewise. That changed their energies by −0.01 eV at +1 and +0.03 eV at 0. HSE06 wasn't run in that cell, and its energies at those charges are given the same changes.", "As the Fermi level rises through the gap, the defect's charge seems to go from +1 to 0. (+1/0) isn't settled: at a charge of 0, the study in r²SCAN, with self-interaction taken out, traps its electron, and the hybrid binds it less than that study does, and by under 0.6 eV if at all, starting from a structure from that study. It isn't known whether the defect can turn negative.", "Counting from the valence-band top, the study from r²SCAN's energies, in HSE06's gap of 4.84 eV on r²SCAN's structure, has (+1/0) at 4.49 eV. That study's energy at a charge of 0 isn't plain r²SCAN's, whose self-interaction tends to spread a carrier. The trapped electron's energy is taken from its orbital, as calculated in the same structure without that carrier. Not all of that study's levels are settled.", "At a charge of +1, it has 8 O at 2.48 to 2.87 Å, where Ba had 8 O at 2.71 to 2.94 Å.", "The defect's own relaxation in HSE06 gained 0.01 eV at +1. With self-interaction taken out, the study in r²SCAN traps an electron 0.35 eV from the conduction-band bottom, at a charge of 0. Methods can differ by half an eV or more on such a carrier, even on one structure.", "Where La has a partly filled d or f shell, its levels are less sure, since its starting structures and spins come from semilocal functionals, and a hybrid too can misplace such a shell. At a charge of −1 the extra electrons spread widely from each of the search's usual starting structures that settled in PBEsol, whose conduction band lies too low. So four distorted starting structures were relaxed again at a k-point where that band lies 0.87 eV higher. None gave a settled structure with those electrons localised in the gap. A DX centre isn't ruled out.", "These further numbers aren't settled. A state at a charge of 0 isn't counted, since a carrier is bound less than in r²SCAN with its self-interaction taken out. If it is counted, then by HSE06's own states, at +1 and 0, (+1/0) lies 0.07 eV below the conduction-band bottom.", "No starting structure put a second electron into the first one's distortion, so a state with two may lie lower than any here, which would deepen its level or add one.", "HSE06 often makes so wide a gap too narrow, by a few tenths of an eV or, in the widest, by over 2 eV, so levels may lie further from one edge or both than is given, and one just inside the true gap may be missed.", "The remaining notes are on the crystal's structure and ground state.", "Learned potentials relaxed some other structures of this formula and put them higher, and DFT didn't calculate them, so one may still be lower."]}, "run_times": {"this_property": ["Our DFT code, r²SCAN single point (28 atoms, 24 k-points): 22 s on 4 vCPUs (Intel Xeon 6975P-C).", "Our DFT code, HSE06 single point with band energies (28 atoms, 12 k-points, bands at 4 k-points): 2.0 min on 16 vCPUs (AMD EPYC).", "Our DFT code, r²SCAN single point with band energies (28 atoms, 48 k-points, bands at 4 k-points): 22 s on 4 vCPUs (Intel Xeon 6975P-C).", "Our DFT code, r²SCAN DFPT Γ-point phonons, permittivity and Born charges with their ground state (28 atoms, 24 k-points, further k-points of its own for the field's response): 56 s on 16 vCPUs (AMD EPYC).", "pydefect, finite-size charge corrections, 26 runs: 2 to 6 s each on 4 vCPUs, summing to 66 s.", "Its runs, timed or not, include those on the perfect crystal, and the semilocal search for the defect's structures."]}}